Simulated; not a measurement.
{"formula": "Hf2MnPt", "space_group": "P4/mmm", "property": "optical response and colour of a metal", "method": {"name": "r²SCAN", "program": "dft", "known_error": "In our tests on 21 metals, its reflectance near 633 nm missed the measured one by 4 percentage points in the median, but by 19 to 28 in copper, TiN and AuAl₂, and in an earlier test by 38 in VN."}, "notes": ["The spectrum is that of independent particles, without local fields or spin–orbit coupling. The free electrons' damping isn't calculated, but taken as 0.1 eV. The transitions between bands are smeared by 0.1 eV, and their lifetimes, which would smooth peaks and dips, are left out.", "A reflectance is a flat surface's at normal incidence, and the colour is that of its mirror reflection in daylight. They and ε are means over polarisations. The film is free-standing and has that mean ε, and the sunlight is AM1.5G. The sphere is far smaller than the wavelength, and a value for a range is a mean over photon energy.", "The lowest plasmon is taken as the first energy at which ε₁ rises through zero with an ε₂ under 2, or under 5 if that zero is sharp. The strongest peak of energy loss can lie far higher. Over 8 eV ε₁ often grazes zero, so the plasmon can be many eV wide, and another zero could have counted. Its energy hasn't been tested against measurement."], "values": {"unscreened_plasma_energy_of_free_electrons_eV": 4.49, "least_unscreened_plasma_energy_over_polarisations_eV": 3.6, "polarisation_of_plasmon_and_onset": "across c", "lowest_plasmon_eV": 13.75, "interband_onset_eV": null, "reflectance_percent": {"450 nm": 53, "550 nm": 53, "633 nm": 51, "650 nm": 50}, "permittivity_at_633_nm": {"ε1": 11, "ε2": 23}, "interband_ε2": {"0.5 eV": 33, "0.75 eV": 18, "1 eV": 22, "1.25 eV": 19, "1.5 eV": 18, "2 eV": 23, "3 eV": 19, "5 eV": 9.8}, "colour_CIELAB": {"L*": 77, "a*": 0, "b*": -1, "C*": 1}, "sunlight_absorbed_by_an_opaque_piece_percent": 46, "daylight_through_a_10_nm_film_percent": 19, "width_of_hyperbolic_range_eV": 0.0, "absorption_of_a_small_sphere_in_water_um2_per_um3": {"400 to 700 nm": 11, "700 to 1350 nm": 5.6}, "mean_interband_ε2_from_800_to_2500_nm": 21}, "structure": {"cell": {"a": 3.261, "c": 6.327}, "sites": [["Hf", "2g", 0, 0, 0.2375], ["Mn", "1c", 0.5, 0.5, 0], ["Pt", "1d", 0.5, 0.5, 0.5]], "relaxed_in": "r²SCAN", "starting_structure": "a calculated one from the Alexandria database"}, "ground_state": {"method": "r²SCAN", "program": "dft", "energy_above_hull_meV_per_atom": 94, "magnetic_order": "none"}, "notes_on_the_results": {"notes": ["The free electrons' plasma energy is 4.49 eV (4.9 across c and 3.6 along c). The plasmon is given for light polarised across c, where the crystal conducts best. That polarisation's ε₁ first rises through zero at 0.98 eV, but with an ε₂ of 18 that is too damped to count as a plasmon. The lowest zero that is sharp, or has little loss, is the plasmon at 13.75 eV.", "Up to 8 eV, the mean ε₂ of the transitions between bands has local peaks of 23 at 2.1 eV and 13 at 6.0 eV. For light polarised across c, the ε₂ of the transitions between bands is already over 1 at 0.3 eV, the lowest energy that is looked at, so no onset is given. A clear window, in which it stays under 1 just above the plasmon, is looked for only where the plasmon lies under 5 eV.", "At 633 nm, depending on the polarisation, it reflects 53% across c and 47% along c, a contrast of 6 points.", "Between 0.5 and 5 eV, a small sphere of it in water absorbs with its most prominent peak at 4.52 eV, where its cross-section for each volume is 46 μm² per μm³ and ε is −0.27 + 8.8i for the polarisation that absorbs most. The sphere's plasmon needs ε₁ near −3.5 and a small ε₂.", "From 2.77 eV to 3.17 eV, ε₁ is negative for one polarisation and positive for another, and that is the widest of several such stretches. But to count as hyperbolic it has to be larger in size than ε₂ in both, and no such range is 0.05 eV wide. Within that stretch it comes nearest at 2.88 eV, where ε is −0.91 + 19i across c and 5.1 + 22i along c."]}, "run_times": {"this_property": ["r²SCAN single point with independent-particle optics (4 atoms, 968 k-points, 484-point k-mesh for the optics, 85 bands, k·p interpolation between the k-points): 40 s on 4 vCPUs (AMD EPYC)."]}}